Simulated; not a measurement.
{"formula": "Cs3RbMn2Br8", "space_group": "P-3m1", "property": "effective masses", "method": {"name": "r²SCAN+U+rVV10 without spin–orbit coupling or phonons, as the bare bands' conductivity masses, averaged over each edge's carriers at 300 K", "program": "The DFT code and BoltzTraP2 26.3.1"}, "notes": ["A carrier's mass is the harmonic mean over directions.", "The distance to the next band is the least at one k-point, among the states within 0.1 eV of the edge.", "Spin–orbit coupling splits a degenerate valence top, and can make the holes' density-of-states mass lighter.", "The moments are held in their order, which a real crystal may have lost at 300 K. Another order, even of nearly the same energy, can halve or double a heavy mass.", "Values are capped at 50 mₑ. A heavier mass is only rough, and the interpolation's noise can make it far too light.", "These masses can depend strongly on the U, and with the same U two codes differed by a quarter in one of our tests. Real carriers in such a crystal may hop as small polarons, which are left out.", "The remaining notes are on the crystal's structure and ground state.", "In our tests on five chlorides and bromides, the gap in r²SCAN with a U was up to 1.5 eV too narrow.", "r²SCAN+U+rVV10 can choose the wrong magnetic order, or give one to a crystal that really has none."], "caution": "Some of these results are doubtful; see the notes after them.", "structure": {"cell": {"a": 7.974, "c": 10.251}, "sites": [["Cs", "1a", 0, 0, 0], ["Cs", "2d", "1/3", "2/3", 0.3901], ["Rb", "1b", 0, 0, 0.5], ["Mn", "2d", "1/3", "2/3", 0.8178], ["Br", "2d", "1/3", "2/3", 0.056], ["Br", "6i", 0.1708, 0.8292, 0.7079]], "relaxed_in": "r²SCAN+U+rVV10 (U = 1.7 eV on Mn)", "starting_structure": "a calculated one from the Alexandria database"}, "values": {"electron_mass_mₑ": 0.47, "electron_masses_by_direction_mₑ": {"in the ab plane": 0.46, "along c": 0.51}, "electron_density_of_states_mass_mₑ": 0.45, "effective_density_of_conduction_states_at_300_K_per_cm3": 7.7e+18, "conduction_bottom_at": "Γ", "distance_to_the_next_conduction_band_of_its_spin_eV": 0.48, "hole_mass_mₑ": 6.2, "hole_masses_by_direction_mₑ": {"in the ab plane": 4.1, "along c": "over 50"}, "hole_density_of_states_mass_mₑ": 9.6, "effective_density_of_valence_states_at_300_K_per_cm3": 7.5e+20, "valence_top_at": "Γ", "distance_to_the_next_valence_band_of_its_spin_eV": 0.0}, "ground_state": {"method": "r²SCAN+U+rVV10", "program": "dft", "energy_above_hull_meV_per_atom": 84, "magnetic_order": "antiferromagnetic", "kind_of_order_is_decided_in_this_method": false}, "notes_on_the_results": {"notes": ["Holes, whose edge lies at Γ: 4.14 mₑ in the ab plane and 3600 along c, with a harmonic mean of 6.20. Their density-of-states mass, with all bands and valleys, is 9.65 mₑ. Two bands of one spin meet at the edge, to within 5 meV.", "The remaining notes are on the crystal's structure and ground state.", "The magnetic order is undecided, since the lowest states are too close to rank with confidence.", "The gap depends on the order: in r²SCAN+U+rVV10 and on the same k-points, another state, with a net moment of 10.0 μB per formula unit, has a gap that is 0.11 eV narrower."], "on_the_method": {"known_error": "We have no test on magnets or on bands as narrow as its holes', whose masses depend strongly on the functional and the U, and whose real carriers often hop as small polarons."}}, "run_times": {"this_property": ["r²SCAN+U+rVV10 single point with band energies, 5 runs (14 atoms, 100 k-points, spin-polarised): from 22 s (bands at 19 k-points) to 2.4 min (bands at 320 k-points) on 16 vCPUs (Intel Xeon), summing to 7.7 min.", "BoltzTraP2, band interpolation and Boltzmann transport (14 atoms, 8 bands, 147 irreducible k-points): 5 s on 4 vCPUs (Intel Xeon).", "Together these used 2.1 vCPU-hours."]}}